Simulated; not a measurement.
{"formula": "AmS2O9", "space_group": "P-1", "property": "orbital make-up of the electronic states", "method": {"name": "r²SCAN, with Löwdin's projections of the states", "program": "our DFT code", "known_error": "In our tests on 61 crystals, our DFT code and VASP agreed within 0.05 eV on a centre and 1 point on a share nine times in ten, but another choice of orbitals often changes a share by 10 to 60% of itself, and typically moves a centre by 0.1 eV, or by 0.3 for an early metal's d and 0.7 for a metal's p."}, "notes": ["Our DFT code projects the states on free atoms' orbitals, made orthogonal by Löwdin's method, and our own script averages over energy, so counts and shares are approximate.", "A shell's centre is the mean energy of the middle 80% of its filled states, over all its element's atoms, and its marks are the means around their 10% and 90% points. Its count includes its share of the bonds, so a formally empty shell has one too.", "Energies are from the valence-band top, and states are counted down to −12 eV. A shell may have gaps between its marks, so its centre is a mean and needn't be a level. Weight in a distant band can pull a mark far out, and the centre too.", "In reality the 5f states of Am are much changed by spin–orbit coupling and by correlation, which are left out, so their figures are only a rough guide.", "The shares of the highest filled and the lowest empty state are means over any states that are degenerate with them. Those within 0.3 eV can differ, since a flatter band nearby can outweigh that state.", "The rest of the states lies in shells that aren't named, such as most elements' outer s, or in no orbital, as between the atoms. Most metals' empty p shells aren't projected on, so their neighbours' counts and shares take in part of that weight.", "The d shell of Am is wide enough to take in part of the neighbours' states, so its weight in the filled states can be too high.", "The remaining notes are on the crystal's structure and ground state.", "Nearly all the compounds of Am from which the hull is built are copies of like elements' compounds, so a missing competing phase is likelier than usual.", "A partly filled 5f shell has several states in r²SCAN, and a calculation can end in one that is up to 0.1 eV per atom above the lowest, with another gap and another ranking of the magnetic orders. In our tests against measurement, r²SCAN bound trivalent americium too weakly, by about 0.8 eV for each Am atom, and tetravalent by 0.4. So it can make americium divalent where it really isn't.", "r²SCAN puts the filled 5f levels of americium too high and the empty ones too low, so the real gap may be much wider than r²SCAN's, as it was by 1.5 to 2 eV in our tests of three dioxides.", "r²SCAN can choose the wrong magnetic order, or give one to a crystal that really has none."], "caution": "Some of these results are doubtful; see the notes after them.", "structure": {"cell": {"a": 6.4, "b": 6.807, "c": 8.044, "alpha": 88.04, "beta": 79.29, "gamma": 76.3}, "sites": [["Am", "2i", 0.2049, 0.2094, 0.2546], ["S", "2i", 0.0179, 0.7543, 0.1468], ["S", "2i", 0.4005, 0.2538, 0.6489], ["O", "2i", 0.0327, 0.7877, 0.6065], ["O", "2i", 0.0232, 0.2912, 0.0169], ["O", "2i", 0.0977, 0.5736, 0.2391], ["O", "2i", 0.1469, 0.903, 0.139], ["O", "2i", 0.212, 0.1305, 0.7422], ["O", "2i", 0.3328, 0.3197, 0.4886], ["O", "2i", 0.3964, 0.4122, 0.7609], ["O", "2i", 0.4071, 0.9132, 0.3766], ["O", "2i", 0.4428, 0.2046, 0.1161]], "relaxed_in": "r²SCAN", "starting_structure": "a guess, made by putting other elements into another crystal's structure, with its cell estimated from like compounds, by learned potentials and a fit to DFT's volumes"}, "values": {"filled_shells": {"Am 6d": {"electrons_per_atom": 1.5, "centre_eV": -4.15, "lower_mark_eV": -7.4, "upper_mark_eV": -2.6}, "Am 5f": {"electrons_per_atom": 5.9, "centre_eV": -1.67, "lower_mark_eV": -3.3, "upper_mark_eV": -0.5}, "S 3p": {"electrons_per_atom": 1.3, "centre_eV": -6.35, "lower_mark_eV": -10.5, "upper_mark_eV": -3.1}, "O 2p": {"electrons_per_atom": 4.6, "centre_eV": -2.95, "lower_mark_eV": -6.8, "upper_mark_eV": -0.6}}, "shares_within_0.3_eV_of_the_valence_band_top_percent": {"O 2p": 93, "Am 5f": 5, "the rest": 1}, "shares_within_0.3_eV_of_the_conduction_band_bottom_percent": {"Am 5f": 88, "O 2p": 9, "the rest": 2}, "shares_of_the_highest_filled_state_percent": {"O 2p": 97, "Am 5f": 2, "the rest": 1}, "shares_of_the_lowest_empty_state_percent": {"Am 5f": 93, "O 2p": 4, "S 3p": 1, "Am 6d": 1, "the rest": 2}, "other_spins_edge_below_the_valence_band_top_eV": 0.02, "other_spins_edge_above_the_conduction_band_bottom_eV": 0.84, "top_and_bottom_have_opposite_spins": false}, "ground_state": {"method": "r²SCAN", "program": "our DFT code", "energy_above_hull_meV_per_atom": 71, "magnetic_order": "ferromagnetic", "kind_of_order_is_decided_in_this_method": false}, "notes_on_the_results": {"notes": ["What a shell has below the lowest energy that is counted, as in the 2s bands of N, O and F, is left out, so its count can be short. That limit may run through a band here, so the marks and centres of S 3p may depend on it.", "The remaining notes are on the crystal's structure and ground state.", "The ground state's moments on americium are the spins alone, without the orbital moments that spin–orbit coupling brings. The real moments on americium, and their order, may be quite different, or they may vanish.", "The magnetic order is undecided, since the lowest states are too close to rank with confidence."]}, "run_times": {"this_property": ["Our DFT code, r²SCAN single point with density of states (24 atoms, 4×4×4 k-mesh, 567-point k-mesh for the density of states, spin-polarised): 1.9 min on 16 vCPUs (AMD EPYC)."]}}